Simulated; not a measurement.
{"formula": "CsTlTe2", "space_group": "I4/mcm", "property": "orbital make-up of the electronic states", "method": {"name": "r²SCAN+rVV10, with Löwdin's projections of the states", "program": "our DFT code", "known_error": "In our tests on 61 crystals, our DFT code and VASP agreed within 0.05 eV on a centre and 1 point on a share nine times in ten, but another choice of orbitals often changes a share by 10 to 60% of itself, and typically moves a centre by 0.1 eV, or by 0.3 for an early metal's d and 0.7 for a metal's p."}, "notes": ["Our DFT code projects the states on free atoms' orbitals, made orthogonal by Löwdin's method, and our own script averages over energy, so counts and shares are approximate.", "A shell's centre is the mean energy of the middle 80% of its filled states, over all its element's atoms, and its marks are the means around their 10% and 90% points. Its count includes its share of the bonds, so a formally empty shell has one too.", "Energies are from the valence-band top, and states are counted down to −17 eV. A shell may have gaps between its marks, so its centre is a mean and needn't be a level. Weight in a distant band can pull a mark far out, and the centre too.", "The shares of the highest filled and the lowest empty state are means over any states that are degenerate with them. Those within 0.3 eV can differ, since a flatter band nearby can outweigh that state.", "The rest of the states lies in shells that aren't named, such as most elements' outer s, or in no orbital, as between the atoms. Most metals' empty p shells aren't projected on, so their neighbours' counts and shares take in part of that weight.", "The empty d shell of Cs isn't projected on, so the other atoms' shares take in part of that weight.", "These states are calculated without spin–orbit coupling, which would split Cs 5p, Te 5p and Tl 6p.", "The remaining notes are on the crystal's structure and ground state.", "Without spin–orbit coupling, a narrow gap in r²SCAN+rVV10 of a compound of Sb, Te, Hg or Tl can be too wide as well as too narrow.", "With spin–orbit coupling a gap in r²SCAN+rVV10 is usually too narrow, so it needn't be nearer the real one than the gap without."], "structure": {"cell": {"a": 9.092, "c": 7.629}, "sites": [["Cs", "4a", 0, 0, 0.25], ["Tl", "4b", 0, 0.5, 0.25], ["Te", "8h", 0.1698, 0.6698, 0]], "relaxed_in": "r²SCAN+rVV10", "starting_structure": "a calculated one from the Open Quantum Materials Database"}, "values": {"filled_shells": {"Cs 5p": {"electrons_per_atom": 6.0, "centre_eV": -8.26, "lower_mark_eV": -8.9, "upper_mark_eV": -7.9}, "Tl 6s": {"electrons_per_atom": 1.3, "centre_eV": -6.03, "lower_mark_eV": -10.4, "upper_mark_eV": -5.0}, "Tl 6p": {"electrons_per_atom": 1.6, "centre_eV": null, "lower_mark_eV": null, "upper_mark_eV": -1.1}, "Te 5s": {"electrons_per_atom": 1.8, "centre_eV": -10.16, "lower_mark_eV": -11.8, "upper_mark_eV": -7.1}, "Te 5p": {"electrons_per_atom": 4.5, "centre_eV": -1.31, "lower_mark_eV": -3.9, "upper_mark_eV": -0.5}}, "shares_within_0.3_eV_of_the_valence_band_top_percent": {"Te 5p": 95, "Tl 6p": 1, "the rest": 3}, "shares_within_0.3_eV_of_the_conduction_band_bottom_percent": {"Te 5p": 57, "Tl 6s": 34, "Tl 6p": 1, "the rest": 7}, "shares_of_the_highest_filled_state_percent": {"Te 5p": 96, "Tl 6p": 1, "the rest": 3}, "shares_of_the_lowest_empty_state_percent": {"Te 5p": 56, "Tl 6s": 36, "the rest": 8}}, "ground_state": {"method": "r²SCAN+rVV10", "program": "our DFT code", "energy_above_hull_meV_per_atom": 11, "magnetic_order": "none"}, "notes_on_the_results": {"notes": ["Part of Tl 6p lies far down, among the s bands, which pull its lower mark down to −10.5 eV, and can pull its centre too, which comes out at −3.86 eV, so neither is given as a value.", "The highest energy at which Cs 5p holds most of the states is −7.62 eV, and the next band begins 1.50 eV above that."]}, "run_times": {"this_property": ["Our DFT code, r²SCAN+rVV10 single point with density of states (8 atoms, 5×5×5 k-mesh, 10×10×10 k-mesh for the density of states): 18 s on 16 vCPUs (Intel Xeon)."]}}